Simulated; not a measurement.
{"material": "amorphous Nb₀.₈Ti₀.₂O₂.₄ on 4H-SiC", "family": "amorphous insulators on GaN and silicon carbide", "design": {"channel": "4H-SiC", "host": "Nb", "guest": "Ti", "share": 0.2, "nitrogen": 0}, "what": "one periodic stack of amorphous Nb₀.₈Ti₀.₂O₂.₄ and 4H-SiC(0001), with two interfaces", "formula": "Nb20Ti5C120H24O72Si120", "method": "Quenched from the melt with the learned potential PET-MAD, and partly relaxed in r²SCAN with the channel's inner planes held. The barriers use this stack's line-up, HSE06 edges for the channel, and dielectric-dependent PBE0 edges for the vibrating glass. The channel is two mirrored halves, whose backs are capped with hydrogen and face each other across a gap.", "check_against_measurements": {"summary": "Barriers for holes were compared with 18 photoemission values from three groups, mostly of simple oxides on GaN. A change of insulator within one group's values was 0.63 eV off, against 1.03 eV for predicting no change, but among the metal oxides alone it was hardly better than predicting no change. Barriers for electrons failed the same check (1.6 eV off, no better than no change), and oxynitrides, the interface's own dipole and the other properties are unchecked.", "properties": {"barrier for holes": {"bar": "missed, with an error in a change of 0.63 eV, where 0.5 was allowed and predicting no change gives 1.03", "least_change_taken_as_resolved": "0.65 eV"}}, "failed": {"barrier for electrons": "an error in a change of 1.63 eV, against a bar of 0.50 and 1.60 for predicting no change"}}, "known_limit": "Against 12 measured cases on GaN and SiC, ten of this method's conduction edges were within about 0.8 eV, as often high as low. MgO's was about 3 eV too low, and that of an oxide of Al and Ti 1.5 eV too high. So a change in the barrier for electrons between insulators was no better than predicting none.", "caveats": ["By our own rule, a cell is partly crystallised if its cations' strongest Bragg peak is over half a perfect crystal's. Glassy ones have 0.15 to 0.4 of it, and some lie between.", "The hybrid's gaps of these glasses can miss those of real films by about 2 eV either way. Silica's is 9.9 eV against a measured 8.9 (Afanas'ev and Stesmans, 2000), and MgO's barriers on GaN are 2.3 eV for holes and 0.1 for electrons, against a measured 1.2 and 2.8 (Supardan and colleagues, 2019)."], "quench_ps": 13.8, "partly_crystallised": false, "strongest_bragg_peak_of_the_cations": 0.388, "barriers_ev": {"electrons": 0.004, "holes": 2.154}, "r2scan_gap_at_one_k_point_ev": 2.112, "largest_force_left_ev_angstrom": 0.076, "structure_from_learned_potential": {"lattice_angstrom": [[9.228, 5.328, 0.0], [-9.228, 5.328, 0.0], [0.0, 0.0, 44.865]], "sites_fractional": [["Si", 0.9951, 0.5025, 0.6117], ["Si", 0.1679, 0.8427, 0.6113], ["Si", 0.9944, 0.0028, 0.611], ["Si", 0.1674, 0.3442, 0.6117], ["Si", 0.3334, 0.6712, 0.6107], ["Si", 0.3344, 0.1723, 0.6099], ["Si", 0.4976, 0.5048, 0.609], ["Si", 0.6659, 0.8406, 0.611], ["Si", 0.4978, 0.0033, 0.6107], ["Si", 0.6644, 0.3406, 0.6113], ["Si", 0.8329, 0.6684, 0.6125], ["Si", 0.8326, 0.1707, 0.6109], ["C", 0.1647, 0.671, 0.5985], ["C", 0.3335, 0.0055, 0.5961], ["C", 0.1651, 0.1721, 0.5984], ["C", 0.3323, 0.5057, 0.5959], ["C", 0.4987, 0.8371, 0.5966], ["C", 0.4989, 0.3381, 0.5959], ["C", 0.6678, 0.6724, 0.598], ["C", 0.8311, 0.0039, 0.5959], ["C", 0.6652, 0.1718, 0.5979], ["C", 0.8317, 0.5035, 0.5967], ["C", 0.9983, 0.8365, 0.5977], ["C", 0.9992, 0.3383, 0.5973], ["Si", 0.1661, 0.6673, 0.5554], ["Si", 0.3334, 0.0008, 0.5545], ["Si", 0.1662, 0.1677, 0.5553], ["Si", 0.3329, 0.5009, 0.5544], ["Si", 0.4999, 0.8339, 0.5547], ["Si", 0.5, 0.3339, 0.5544], ["Si", 0.6674, 0.668, 0.5552], ["Si", 0.8327, 0.0004, 0.5545], ["Si", 0.6664, 0.1676, 0.5552], ["Si", 0.8331, 0.5005, 0.5549], ["Si", 0.9994, 0.8335, 0.5553], ["Si", 0.9999, 0.3342, 0.5551], ["C", 0.1667, 0.5, 0.5408], ["C", 0.3333, 0.8333, 0.5408], ["C", 0.1667, 1.0, 0.5408], ["C", 0.3333, 0.3333, 0.5408], ["C", 0.5, 0.6667, 0.5408], ["C", 0.5, 0.1667, 0.5408], ["C", 0.6667, 0.5, 0.5408], ["C", 0.8333, 0.8333, 0.5408], ["C", 0.6667, 1.0, 0.5408], ["C", 0.8333, 0.3333, 0.5408], ["C", 0.0, 0.6667, 0.5408], ["C", 0.0, 0.1667, 0.5408], ["Si", 0.1667, 0.5, 0.4986], ["Si", 0.3333, 0.8333, 0.4986], ["Si", 0.1667, 1.0, 0.4986], ["Si", 0.3333, 0.3333, 0.4986], ["Si", 0.5, 0.6667, 0.4986], ["Si", 0.5, 0.1667, 0.4986], ["Si", 0.6667, 0.5, 0.4986], ["Si", 0.8333, 0.8333, 0.4986], ["Si", 0.6667, 1.0, 0.4986], ["Si", 0.8333, 0.3333, 0.4986], ["Si", 0.0, 0.6667, 0.4986], ["Si", 0.0, 0.1667, 0.4986], ["C", 0.1667, 0.6667, 0.4845], ["C", 0.3333, 0.0, 0.4845], ["C", 0.1667, 0.1667, 0.4845], ["C", 0.3333, 0.5, 0.4845], ["C", 0.5, 0.8333, 0.4845], ["C", 0.5, 0.3333, 0.4845], ["C", 0.6667, 0.6667, 0.4845], ["C", 0.8333, 0.0, 0.4845], ["C", 0.6667, 0.1667, 0.4845], ["C", 0.8333, 0.5, 0.4845], ["C", 0.0, 0.8333, 0.4845], ["C", 0.0, 0.3333, 0.4845], ["Si", 0.1667, 0.6667, 0.4424], ["Si", 0.3333, 0.0, 0.4424], ["Si", 0.1667, 0.1667, 0.4424], ["Si", 0.3333, 0.5, 0.4424], ["Si", 0.5, 0.8333, 0.4424], ["Si", 0.5, 0.3333, 0.4424], ["Si", 0.6667, 0.6667, 0.4424], ["Si", 0.8333, 0.0, 0.4424], ["Si", 0.6667, 0.1667, 0.4424], ["Si", 0.8333, 0.5, 0.4424], ["Si", 0.0, 0.8333, 0.4424], ["Si", 0.0, 0.3333, 0.4424], ["C", 1.0, 0.5, 0.4285], ["C", 0.1667, 0.8333, 0.4285], ["C", 0.0, 0.0, 0.4285], ["C", 0.1667, 0.3333, 0.4285], ["C", 0.3333, 0.6667, 0.4285], ["C", 0.3333, 0.1667, 0.4285], ["C", 0.5, 0.5, 0.4285], ["C", 0.6667, 0.8333, 0.4285], ["C", 0.5, 1.0, 0.4285], ["C", 0.6667, 0.3333, 0.4285], ["C", 0.8333, 0.6667, 0.4285], ["C", 0.8333, 0.1667, 0.4285], ["Si", 1.0, 0.5, 0.3863], ["Si", 0.1667, 0.8333, 0.3863], ["Si", 0.0, 0.0, 0.3863], ["Si", 0.1667, 0.3333, 0.3863], ["Si", 0.3333, 0.6667, 0.3863], ["Si", 0.3333, 0.1667, 0.3863], ["Si", 0.5, 0.5, 0.3863], ["Si", 0.6667, 0.8333, 0.3863], ["Si", 0.5, 1.0, 0.3863], ["Si", 0.6667, 0.3333, 0.3863], ["Si", 0.8333, 0.6667, 0.3863], ["Si", 0.8333, 0.1667, 0.3863], ["C", 0.1667, 0.6667, 0.3723], ["C", 0.3333, 0.0, 0.3723], ["C", 0.1667, 0.1667, 0.3723], ["C", 0.3333, 0.5, 0.3723], ["C", 0.5, 0.8333, 0.3723], ["C", 0.5, 0.3333, 0.3723], ["C", 0.6667, 0.6667, 0.3723], ["C", 0.8333, 0.0, 0.3723], ["C", 0.6667, 0.1667, 0.3723], ["C", 0.8333, 0.5, 0.3723], ["C", 0.0, 0.8333, 0.3723], ["C", 0.0, 0.3333, 0.3723], ["H", 0.1667, 0.6667, 0.3484], ["H", 0.3333, 0.0, 0.3484], ["H", 0.1667, 0.1667, 0.3484], ["H", 0.3333, 0.5, 0.3484], ["H", 0.5, 0.8333, 0.3484], ["H", 0.5, 0.3333, 0.3484], ["H", 0.6667, 0.6667, 0.3484], ["H", 0.8333, 0.0, 0.3484], ["H", 0.6667, 0.1667, 0.3484], ["H", 0.8333, 0.5, 0.3484], ["H", 0.0, 0.8333, 0.3484], ["H", 0.0, 0.3333, 0.3484], ["Si", 0.0005, 0.499, 0.0007], ["Si", 0.1697, 0.8369, 0.9989], ["Si", 0.0018, 0.9997, 0.0003], ["Si", 0.1642, 0.3288, 0.9998], ["Si", 0.3326, 0.6653, 0.0003], ["Si", 0.3341, 0.1643, 0.9998], ["Si", 0.5044, 0.4992, 0.9995], ["Si", 0.6663, 0.8309, 0.0005], ["Si", 0.5005, 0.994, 0.9987], ["Si", 0.6695, 0.3359, 0.9998], ["Si", 0.8358, 0.67, 0.0001], ["Si", 0.8361, 0.1689, 0.9991], ["C", 0.1672, 0.6678, 0.0132], ["C", 0.3371, 0.9993, 0.0137], ["C", 0.1678, 0.1652, 0.0143], ["C", 0.3339, 0.4978, 0.0125], ["C", 0.5004, 0.8305, 0.0145], ["C", 0.501, 0.3318, 0.0136], ["C", 0.6682, 0.6671, 0.0144], ["C", 0.8335, 0.9999, 0.0132], ["C", 0.6666, 0.1655, 0.0123], ["C", 0.8348, 0.5021, 0.0142], ["C", 0.0024, 0.8342, 0.0139], ["C", 0.0006, 0.3329, 0.0147], ["Si", 0.1667, 0.6672, 0.0558], ["Si", 0.3342, 0.9999, 0.0558], ["Si", 0.1668, 0.1663, 0.0561], ["Si", 0.3334, 0.4995, 0.0555], ["Si", 0.5, 0.8329, 0.0562], ["Si", 0.5001, 0.3329, 0.0558], ["Si", 0.6669, 0.6668, 0.0562], ["Si", 0.8334, 0.0002, 0.0558], ["Si", 0.6664, 0.1664, 0.0554], ["Si", 0.8335, 0.5005, 0.0561], ["Si", 0.0006, 0.8335, 0.056], ["Si", 0.9999, 0.333, 0.0562], ["C", 0.1667, 0.5, 0.07], ["C", 0.3333, 0.8333, 0.07], ["C", 0.1667, 1.0, 0.07], ["C", 0.3333, 0.3333, 0.07], ["C", 0.5, 0.6667, 0.07], ["C", 0.5, 0.1667, 0.07], ["C", 0.6667, 0.5, 0.07], ["C", 0.8333, 0.8333, 0.07], ["C", 0.6667, 1.0, 0.07], ["C", 0.8333, 0.3333, 0.07], ["C", 0.0, 0.6667, 0.07], ["C", 0.0, 0.1667, 0.07], ["Si", 0.1667, 0.5, 0.1122], ["Si", 0.3333, 0.8333, 0.1122], ["Si", 0.1667, 1.0, 0.1122], ["Si", 0.3333, 0.3333, 0.1122], ["Si", 0.5, 0.6667, 0.1122], ["Si", 0.5, 0.1667, 0.1122], ["Si", 0.6667, 0.5, 0.1122], ["Si", 0.8333, 0.8333, 0.1122], ["Si", 0.6667, 1.0, 0.1122], ["Si", 0.8333, 0.3333, 0.1122], ["Si", 0.0, 0.6667, 0.1122], ["Si", 0.0, 0.1667, 0.1122], ["C", 0.1667, 0.6667, 0.1263], ["C", 0.3333, 0.0, 0.1263], ["C", 0.1667, 0.1667, 0.1263], ["C", 0.3333, 0.5, 0.1263], ["C", 0.5, 0.8333, 0.1263], ["C", 0.5, 0.3333, 0.1263], ["C", 0.6667, 0.6667, 0.1263], ["C", 0.8333, 0.0, 0.1263], ["C", 0.6667, 0.1667, 0.1263], ["C", 0.8333, 0.5, 0.1263], ["C", 0.0, 0.8333, 0.1263], ["C", 0.0, 0.3333, 0.1263], ["Si", 0.1667, 0.6667, 0.1684], ["Si", 0.3333, 0.0, 0.1684], ["Si", 0.1667, 0.1667, 0.1684], ["Si", 0.3333, 0.5, 0.1684], ["Si", 0.5, 0.8333, 0.1684], ["Si", 0.5, 0.3333, 0.1684], ["Si", 0.6667, 0.6667, 0.1684], ["Si", 0.8333, 0.0, 0.1684], ["Si", 0.6667, 0.1667, 0.1684], ["Si", 0.8333, 0.5, 0.1684], ["Si", 0.0, 0.8333, 0.1684], ["Si", 0.0, 0.3333, 0.1684], ["C", 1.0, 0.5, 0.1823], ["C", 0.1667, 0.8333, 0.1823], ["C", 0.0, 0.0, 0.1823], ["C", 0.1667, 0.3333, 0.1823], ["C", 0.3333, 0.6667, 0.1823], ["C", 0.3333, 0.1667, 0.1823], ["C", 0.5, 0.5, 0.1823], ["C", 0.6667, 0.8333, 0.1823], ["C", 0.5, 1.0, 0.1823], ["C", 0.6667, 0.3333, 0.1823], ["C", 0.8333, 0.6667, 0.1823], ["C", 0.8333, 0.1667, 0.1823], ["Si", 1.0, 0.5, 0.2245], ["Si", 0.1667, 0.8333, 0.2245], ["Si", 0.0, 0.0, 0.2245], ["Si", 0.1667, 0.3333, 0.2245], ["Si", 0.3333, 0.6667, 0.2245], ["Si", 0.3333, 0.1667, 0.2245], ["Si", 0.5, 0.5, 0.2245], ["Si", 0.6667, 0.8333, 0.2245], ["Si", 0.5, 1.0, 0.2245], ["Si", 0.6667, 0.3333, 0.2245], ["Si", 0.8333, 0.6667, 0.2245], ["Si", 0.8333, 0.1667, 0.2245], ["C", 0.1667, 0.6667, 0.2385], ["C", 0.3333, 0.0, 0.2385], ["C", 0.1667, 0.1667, 0.2385], ["C", 0.3333, 0.5, 0.2385], ["C", 0.5, 0.8333, 0.2385], ["C", 0.5, 0.3333, 0.2385], ["C", 0.6667, 0.6667, 0.2385], ["C", 0.8333, 0.0, 0.2385], ["C", 0.6667, 0.1667, 0.2385], ["C", 0.8333, 0.5, 0.2385], ["C", 0.0, 0.8333, 0.2385], ["C", 0.0, 0.3333, 0.2385], ["H", 0.1667, 0.6667, 0.2624], ["H", 0.3333, 0.0, 0.2624], ["H", 0.1667, 0.1667, 0.2624], ["H", 0.3333, 0.5, 0.2624], ["H", 0.5, 0.8333, 0.2624], ["H", 0.5, 0.3333, 0.2624], ["H", 0.6667, 0.6667, 0.2624], ["H", 0.8333, 0.0, 0.2624], ["H", 0.6667, 0.1667, 0.2624], ["H", 0.8333, 0.5, 0.2624], ["H", 0.0, 0.8333, 0.2624], ["H", 0.0, 0.3333, 0.2624], ["Ti", 0.6484, 0.3448, 0.7284], ["O", 0.094, 0.9495, 0.791], ["Nb", 0.8567, 0.3631, 0.9348], ["O", 0.3252, 0.1507, 0.9636], ["O", 0.9775, 0.5004, 0.6484], ["O", 0.4006, 0.9987, 0.7982], ["Nb", 0.3047, 0.0106, 0.6777], ["O", 0.5013, 0.1879, 0.7518], ["O", 0.3552, 0.0201, 0.9089], ["O", 0.3572, 0.3739, 0.8635], ["O", 0.7098, 0.4606, 0.7604], ["O", 0.6738, 0.9938, 0.6958], ["O", 0.657, 0.8233, 0.9627], ["O", 0.6629, 0.66, 0.7965], ["O", 0.2278, 0.9062, 0.7456], ["Nb", 0.1315, 0.2332, 0.7855], ["O", 0.8841, 0.6372, 0.8209], ["O", 0.3042, 0.2141, 0.8023], ["O", 0.6033, 0.6689, 0.8577], ["O", 0.484, 0.9904, 0.6472], ["O", 0.2223, 0.1707, 0.7494], ["O", 0.5306, 0.5017, 0.9638], ["O", 0.1798, 0.3798, 0.6475], ["O", 0.9998, 0.9974, 0.9635], ["O", 0.4681, 0.773, 0.8237], ["O", 0.1748, 0.0308, 0.698], ["O", 0.568, 0.3876, 0.8256], ["Nb", 0.496, 0.8018, 0.939], ["O", 0.544, 0.4091, 0.9075], ["O", 0.1624, 0.1526, 0.9165], ["Nb", 0.2884, 0.5126, 0.6803], ["O", 0.9766, 0.3092, 0.9125], ["O", 0.664, 0.8594, 0.6476], ["O", 0.0267, 0.862, 0.915], ["O", 0.1702, 0.7662, 0.8254], ["O", 0.6718, 0.2113, 0.9146], ["Nb", 0.6717, 0.7882, 0.8223], ["O", 0.8049, 0.3721, 0.7074], ["O", 0.9715, 0.9992, 0.6468], ["O", 0.8911, 0.9326, 0.7074], ["O", 0.8369, 0.1641, 0.6468], ["O", 0.4671, 0.6815, 0.6947], ["O", 0.7083, 0.114, 0.8591], ["O", 0.1865, 0.0349, 0.8474], ["O", 0.1824, 0.5489, 0.7073], ["O", 0.9768, 0.1327, 0.7574], ["O", 0.4838, 0.4947, 0.6454], ["O", 0.1847, 0.8752, 0.6472], ["Nb", 0.1611, 0.697, 0.7353], ["O", 0.4783, 0.1995, 0.6954], ["O", 0.3486, 0.383, 0.6953], ["Ti", 0.367, 0.2296, 0.8421], ["O", 0.3531, 0.8744, 0.6966], ["O", 0.6898, 0.358, 0.9633], ["Nb", 0.4962, 0.5345, 0.8871], ["O", 0.7048, 0.6766, 0.9143], ["Ti", 0.6715, 0.5106, 0.9374], ["Nb", 0.8602, 0.0379, 0.6758], ["O", 0.8472, 0.1821, 0.9626], ["Nb", 0.3341, 0.8027, 0.8037], ["O", 0.8599, 0.9948, 0.918], ["Nb", 0.2126, 0.0078, 0.9329], ["Ti", 0.0466, 0.0891, 0.7239], ["Nb", 0.5511, 0.085, 0.8879], ["O", 0.518, 0.8996, 0.9025], ["Nb", 0.7323, 0.4797, 0.8035], ["O", 0.1784, 0.8579, 0.9628], ["O", 0.0128, 0.6713, 0.7004], ["Nb", 0.0492, 0.8685, 0.8268], ["O", 0.4746, 0.1581, 0.8594], ["O", 0.3376, 0.6752, 0.9634], ["O", 0.0202, 0.6014, 0.7587], ["O", 0.8343, 0.5014, 0.9171], ["O", 0.5007, 0.9621, 0.9623], ["O", 0.7139, 0.9852, 0.804], ["Ti", 0.8637, 0.8337, 0.9319], ["O", 0.7788, 0.3171, 0.8071], ["O", 0.6553, 0.4856, 0.6989], ["Nb", 0.4946, 0.3629, 0.6743], ["O", 0.3439, 0.6749, 0.6476], ["Nb", 0.509, 0.857, 0.6773], ["O", 0.9965, 0.2144, 0.8192], ["Nb", 0.8685, 0.534, 0.6783], ["O", 0.9911, 0.4865, 0.9645], ["O", 0.2051, 0.4129, 0.7779], ["O", 0.0148, 0.1949, 0.6958], ["O", 0.837, 0.6548, 0.6489], ["O", 0.1438, 0.3066, 0.9639], ["O", 0.4266, 0.6234, 0.9125], ["Nb", 0.0146, 0.174, 0.933], ["O", 0.8712, 0.8765, 0.8342], ["O", 0.831, 0.6802, 0.9635], ["Nb", 0.8019, 0.1644, 0.822], ["O", 0.6575, 0.3607, 0.6475], ["Nb", 0.3194, 0.0775, 0.7678], ["O", 0.3507, 0.1794, 0.6468], ["O", 0.3103, 0.7258, 0.7652]]}, "structure_after_r2scan": {"lattice_angstrom": [[9.228, 5.328, 0.0], [-9.228, 5.328, 0.0], [0.0, 0.0, 44.865]], "sites_fractional": [["Si", 0.9952, 0.4994, 0.6112], ["Si", 0.1673, 0.839, 0.6108], ["Si", 0.9947, 0.0001, 0.6108], ["Si", 0.1672, 0.3408, 0.6113], ["Si", 0.3337, 0.6686, 0.6106], ["Si", 0.334, 0.1689, 0.6098], ["Si", 0.4968, 0.5016, 0.6093], ["Si", 0.6661, 0.8378, 0.6107], ["Si", 0.4977, 0.0003, 0.6107], ["Si", 0.6647, 0.3378, 0.6108], ["Si", 0.833, 0.6655, 0.6126], ["Si", 0.8333, 0.1681, 0.6111], ["C", 0.1649, 0.6683, 0.5984], ["C", 0.3334, 0.0026, 0.5961], ["C", 0.1652, 0.1695, 0.5984], ["C", 0.3324, 0.5032, 0.5959], ["C", 0.4988, 0.8349, 0.5965], ["C", 0.4986, 0.3355, 0.596], ["C", 0.6673, 0.6694, 0.5982], ["C", 0.8314, 0.0018, 0.596], ["C", 0.6655, 0.1692, 0.5981], ["C", 0.8319, 0.5013, 0.5966], ["C", 0.998, 0.8341, 0.5977], ["C", 0.9991, 0.3356, 0.5972], ["Si", 0.1661, 0.6667, 0.5553], ["Si", 0.3335, 0.0004, 0.5545], ["Si", 0.1662, 0.1673, 0.5552], ["Si", 0.333, 0.5005, 0.5544], ["Si", 0.4998, 0.8335, 0.5546], ["Si", 0.4998, 0.3335, 0.5544], ["Si", 0.6673, 0.6673, 0.5552], ["Si", 0.8328, 0.0001, 0.5545], ["Si", 0.6665, 0.1671, 0.5552], ["Si", 0.8331, 0.5002, 0.5548], ["Si", 0.9992, 0.8329, 0.5552], ["Si", 0.9997, 0.3336, 0.555], ["C", 0.1667, 0.5, 0.5408], ["C", 0.3333, 0.8333, 0.5408], ["C", 0.1667, 1.0, 0.5408], ["C", 0.3333, 0.3333, 0.5408], ["C", 0.5, 0.6667, 0.5408], ["C", 0.5, 0.1667, 0.5408], ["C", 0.6667, 0.5, 0.5408], ["C", 0.8333, 0.8333, 0.5408], ["C", 0.6667, 1.0, 0.5408], ["C", 0.8333, 0.3333, 0.5408], ["C", 0.0, 0.6667, 0.5408], ["C", 0.0, 0.1667, 0.5408], ["Si", 0.1667, 0.5, 0.4986], ["Si", 0.3333, 0.8333, 0.4986], ["Si", 0.1667, 1.0, 0.4986], ["Si", 0.3333, 0.3333, 0.4986], ["Si", 0.5, 0.6667, 0.4986], ["Si", 0.5, 0.1667, 0.4986], ["Si", 0.6667, 0.5, 0.4986], ["Si", 0.8333, 0.8333, 0.4986], ["Si", 0.6667, 1.0, 0.4986], ["Si", 0.8333, 0.3333, 0.4986], ["Si", 0.0, 0.6667, 0.4986], ["Si", 0.0, 0.1667, 0.4986], ["C", 0.1667, 0.6667, 0.4845], ["C", 0.3333, 0.0, 0.4845], ["C", 0.1667, 0.1667, 0.4845], ["C", 0.3333, 0.5, 0.4845], ["C", 0.5, 0.8333, 0.4845], ["C", 0.5, 0.3333, 0.4845], ["C", 0.6667, 0.6667, 0.4845], ["C", 0.8333, 0.0, 0.4845], ["C", 0.6667, 0.1667, 0.4845], ["C", 0.8333, 0.5, 0.4845], ["C", 0.0, 0.8333, 0.4845], ["C", 0.0, 0.3333, 0.4845], ["Si", 0.1667, 0.6667, 0.4424], ["Si", 0.3333, 0.0, 0.4424], ["Si", 0.1667, 0.1667, 0.4424], ["Si", 0.3333, 0.5, 0.4424], ["Si", 0.5, 0.8333, 0.4424], ["Si", 0.5, 0.3333, 0.4424], ["Si", 0.6667, 0.6667, 0.4424], ["Si", 0.8333, 0.0, 0.4424], ["Si", 0.6667, 0.1667, 0.4424], ["Si", 0.8333, 0.5, 0.4424], ["Si", 0.0, 0.8333, 0.4424], ["Si", 0.0, 0.3333, 0.4424], ["C", 1.0, 0.5, 0.4285], ["C", 0.1667, 0.8333, 0.4285], ["C", 0.0, 0.0, 0.4285], ["C", 0.1667, 0.3333, 0.4285], ["C", 0.3333, 0.6667, 0.4285], ["C", 0.3333, 0.1667, 0.4285], ["C", 0.5, 0.5, 0.4285], ["C", 0.6667, 0.8333, 0.4285], ["C", 0.5, 1.0, 0.4285], ["C", 0.6667, 0.3333, 0.4285], ["C", 0.8333, 0.6667, 0.4285], ["C", 0.8333, 0.1667, 0.4285], ["Si", 1.0, 0.5, 0.3863], ["Si", 0.1667, 0.8333, 0.3863], ["Si", 0.0, 0.0, 0.3863], ["Si", 0.1667, 0.3333, 0.3863], ["Si", 0.3333, 0.6667, 0.3863], ["Si", 0.3333, 0.1667, 0.3863], ["Si", 0.5, 0.5, 0.3863], ["Si", 0.6667, 0.8333, 0.3863], ["Si", 0.5, 1.0, 0.3863], ["Si", 0.6667, 0.3333, 0.3863], ["Si", 0.8333, 0.6667, 0.3863], ["Si", 0.8333, 0.1667, 0.3863], ["C", 0.1667, 0.6667, 0.3723], ["C", 0.3333, 0.0, 0.3723], ["C", 0.1667, 0.1667, 0.3723], ["C", 0.3333, 0.5, 0.3723], ["C", 0.5, 0.8333, 0.3723], ["C", 0.5, 0.3333, 0.3723], ["C", 0.6667, 0.6667, 0.3723], ["C", 0.8333, 0.0, 0.3723], ["C", 0.6667, 0.1667, 0.3723], ["C", 0.8333, 0.5, 0.3723], ["C", 0.0, 0.8333, 0.3723], ["C", 0.0, 0.3333, 0.3723], ["H", 0.1667, 0.6667, 0.3484], ["H", 0.3333, 0.0, 0.3484], ["H", 0.1667, 0.1667, 0.3484], ["H", 0.3333, 0.5, 0.3484], ["H", 0.5, 0.8333, 0.3484], ["H", 0.5, 0.3333, 0.3484], ["H", 0.6667, 0.6667, 0.3484], ["H", 0.8333, 0.0, 0.3484], ["H", 0.6667, 0.1667, 0.3484], ["H", 0.8333, 0.5, 0.3484], ["H", 0.0, 0.8333, 0.3484], ["H", 0.0, 0.3333, 0.3484], ["Si", 0.0003, 0.4973, 0.0009], ["Si", 0.1693, 0.8351, 0.9992], ["Si", 0.0013, 0.9981, 0.0005], ["Si", 0.164, 0.3271, 1.0], ["Si", 0.3321, 0.6631, 0.0005], ["Si", 0.3334, 0.1626, 0.9999], ["Si", 0.5042, 0.4974, 0.9998], ["Si", 0.6662, 0.8291, 0.0009], ["Si", 0.5001, 0.9919, 0.9988], ["Si", 0.6691, 0.3338, 0.0], ["Si", 0.8353, 0.6679, 0.0004], ["Si", 0.8359, 0.1674, 0.9992], ["C", 0.167, 0.6663, 0.0132], ["C", 0.3369, 0.9979, 0.0137], ["C", 0.1675, 0.1637, 0.0144], ["C", 0.3338, 0.4961, 0.0126], ["C", 0.5001, 0.8287, 0.0146], ["C", 0.5005, 0.3299, 0.0136], ["C", 0.6679, 0.6654, 0.0146], ["C", 0.8332, 0.9986, 0.0132], ["C", 0.6664, 0.1638, 0.0123], ["C", 0.8345, 0.5004, 0.0143], ["C", 0.002, 0.8326, 0.014], ["C", 0.0007, 0.3317, 0.0147], ["Si", 0.1666, 0.6669, 0.0558], ["Si", 0.3342, 0.9996, 0.0558], ["Si", 0.1667, 0.166, 0.0561], ["Si", 0.3333, 0.4991, 0.0556], ["Si", 0.4999, 0.8326, 0.0563], ["Si", 0.4999, 0.3324, 0.0559], ["Si", 0.6668, 0.6665, 0.0563], ["Si", 0.8332, 0.9999, 0.0558], ["Si", 0.6662, 0.1659, 0.0554], ["Si", 0.8334, 0.5002, 0.0561], ["Si", 0.0005, 0.8332, 0.056], ["Si", 0.9999, 0.3327, 0.0562], ["C", 0.1667, 0.5, 0.07], ["C", 0.3333, 0.8333, 0.07], ["C", 0.1667, 1.0, 0.07], ["C", 0.3333, 0.3333, 0.07], ["C", 0.5, 0.6667, 0.07], ["C", 0.5, 0.1667, 0.07], ["C", 0.6667, 0.5, 0.07], ["C", 0.8333, 0.8333, 0.07], ["C", 0.6667, 1.0, 0.07], ["C", 0.8333, 0.3333, 0.07], ["C", 0.0, 0.6667, 0.07], ["C", 0.0, 0.1667, 0.07], ["Si", 0.1667, 0.5, 0.1122], ["Si", 0.3333, 0.8333, 0.1122], ["Si", 0.1667, 1.0, 0.1122], ["Si", 0.3333, 0.3333, 0.1122], ["Si", 0.5, 0.6667, 0.1122], ["Si", 0.5, 0.1667, 0.1122], ["Si", 0.6667, 0.5, 0.1122], ["Si", 0.8333, 0.8333, 0.1122], ["Si", 0.6667, 1.0, 0.1122], ["Si", 0.8333, 0.3333, 0.1122], ["Si", 0.0, 0.6667, 0.1122], ["Si", 0.0, 0.1667, 0.1122], ["C", 0.1667, 0.6667, 0.1263], ["C", 0.3333, 0.0, 0.1263], ["C", 0.1667, 0.1667, 0.1263], ["C", 0.3333, 0.5, 0.1263], ["C", 0.5, 0.8333, 0.1263], ["C", 0.5, 0.3333, 0.1263], ["C", 0.6667, 0.6667, 0.1263], ["C", 0.8333, 0.0, 0.1263], ["C", 0.6667, 0.1667, 0.1263], ["C", 0.8333, 0.5, 0.1263], ["C", 0.0, 0.8333, 0.1263], ["C", 0.0, 0.3333, 0.1263], ["Si", 0.1667, 0.6667, 0.1684], ["Si", 0.3333, 0.0, 0.1684], ["Si", 0.1667, 0.1667, 0.1684], ["Si", 0.3333, 0.5, 0.1684], ["Si", 0.5, 0.8333, 0.1684], ["Si", 0.5, 0.3333, 0.1684], ["Si", 0.6667, 0.6667, 0.1684], ["Si", 0.8333, 0.0, 0.1684], ["Si", 0.6667, 0.1667, 0.1684], ["Si", 0.8333, 0.5, 0.1684], ["Si", 0.0, 0.8333, 0.1684], ["Si", 0.0, 0.3333, 0.1684], ["C", 1.0, 0.5, 0.1823], ["C", 0.1667, 0.8333, 0.1823], ["C", 0.0, 0.0, 0.1823], ["C", 0.1667, 0.3333, 0.1823], ["C", 0.3333, 0.6667, 0.1823], ["C", 0.3333, 0.1667, 0.1823], ["C", 0.5, 0.5, 0.1823], ["C", 0.6667, 0.8333, 0.1823], ["C", 0.5, 1.0, 0.1823], ["C", 0.6667, 0.3333, 0.1823], ["C", 0.8333, 0.6667, 0.1823], ["C", 0.8333, 0.1667, 0.1823], ["Si", 1.0, 0.5, 0.2245], ["Si", 0.1667, 0.8333, 0.2245], ["Si", 0.0, 0.0, 0.2245], ["Si", 0.1667, 0.3333, 0.2245], ["Si", 0.3333, 0.6667, 0.2245], ["Si", 0.3333, 0.1667, 0.2245], ["Si", 0.5, 0.5, 0.2245], ["Si", 0.6667, 0.8333, 0.2245], ["Si", 0.5, 1.0, 0.2245], ["Si", 0.6667, 0.3333, 0.2245], ["Si", 0.8333, 0.6667, 0.2245], ["Si", 0.8333, 0.1667, 0.2245], ["C", 0.1667, 0.6667, 0.2385], ["C", 0.3333, 0.0, 0.2385], ["C", 0.1667, 0.1667, 0.2385], ["C", 0.3333, 0.5, 0.2385], ["C", 0.5, 0.8333, 0.2385], ["C", 0.5, 0.3333, 0.2385], ["C", 0.6667, 0.6667, 0.2385], ["C", 0.8333, 0.0, 0.2385], ["C", 0.6667, 0.1667, 0.2385], ["C", 0.8333, 0.5, 0.2385], ["C", 0.0, 0.8333, 0.2385], ["C", 0.0, 0.3333, 0.2385], ["H", 0.1667, 0.6667, 0.2624], ["H", 0.3333, 0.0, 0.2624], ["H", 0.1667, 0.1667, 0.2624], ["H", 0.3333, 0.5, 0.2624], ["H", 0.5, 0.8333, 0.2624], ["H", 0.5, 0.3333, 0.2624], ["H", 0.6667, 0.6667, 0.2624], ["H", 0.8333, 0.0, 0.2624], ["H", 0.6667, 0.1667, 0.2624], ["H", 0.8333, 0.5, 0.2624], ["H", 0.0, 0.8333, 0.2624], ["H", 0.0, 0.3333, 0.2624], ["Ti", 0.649, 0.3266, 0.7271], ["O", 0.1014, 0.9329, 0.7908], ["Nb", 0.8586, 0.3599, 0.9352], ["O", 0.3247, 0.1486, 0.9637], ["O", 0.9773, 0.4929, 0.6481], ["O", 0.4038, 0.9772, 0.797], ["Nb", 0.3058, 0.9982, 0.6767], ["O", 0.502, 0.167, 0.7506], ["O", 0.3585, 0.017, 0.91], ["O", 0.3656, 0.3652, 0.863], ["O", 0.711, 0.4413, 0.7593], ["O", 0.6765, 0.9875, 0.6958], ["O", 0.6573, 0.8192, 0.963], ["O", 0.6655, 0.6392, 0.7955], ["O", 0.2269, 0.8836, 0.7454], ["Nb", 0.1317, 0.2089, 0.7863], ["O", 0.8848, 0.6111, 0.8195], ["O", 0.3077, 0.1955, 0.8022], ["O", 0.6102, 0.6537, 0.8573], ["O", 0.4835, 0.9849, 0.6473], ["O", 0.2232, 0.15, 0.7495], ["O", 0.5307, 0.4991, 0.9641], ["O", 0.1783, 0.3724, 0.6474], ["O", 0.9989, 0.9956, 0.9637], ["O", 0.4696, 0.7505, 0.8223], ["O", 0.177, 0.0161, 0.6982], ["O", 0.5711, 0.3709, 0.8248], ["Nb", 0.4955, 0.7963, 0.9398], ["O", 0.5448, 0.4022, 0.9084], ["O", 0.1622, 0.1487, 0.9166], ["Nb", 0.2938, 0.5039, 0.6791], ["O", 0.9813, 0.3089, 0.9132], ["O", 0.6647, 0.8548, 0.6473], ["O", 0.0268, 0.8593, 0.9156], ["O", 0.1739, 0.7485, 0.8257], ["O", 0.6751, 0.2035, 0.9146], ["Nb", 0.6759, 0.7672, 0.8213], ["O", 0.804, 0.3573, 0.7053], ["O", 0.9744, 0.9956, 0.6469], ["O", 0.8907, 0.9215, 0.7064], ["O", 0.8395, 0.1607, 0.6472], ["O", 0.4715, 0.6742, 0.6942], ["O", 0.7111, 0.0985, 0.8598], ["O", 0.1882, 0.0172, 0.8472], ["O", 0.1851, 0.5365, 0.7063], ["O", 0.9771, 0.1086, 0.758], ["O", 0.4811, 0.4883, 0.6459], ["O", 0.182, 0.8653, 0.647], ["Nb", 0.1586, 0.6747, 0.7348], ["O", 0.4802, 0.1899, 0.6948], ["O", 0.3505, 0.3736, 0.6951], ["Ti", 0.384, 0.2291, 0.8409], ["O", 0.3557, 0.866, 0.696], ["O", 0.6888, 0.3541, 0.9633], ["Nb", 0.4997, 0.5277, 0.8876], ["O", 0.7047, 0.672, 0.9145], ["Ti", 0.6719, 0.5059, 0.9385], ["Nb", 0.8638, 0.0343, 0.6756], ["O", 0.8471, 0.1796, 0.9627], ["Nb", 0.3349, 0.7809, 0.8033], ["O", 0.8599, 0.9919, 0.9181], ["Nb", 0.2141, 0.0047, 0.9333], ["Ti", 0.0474, 0.0717, 0.7237], ["Nb", 0.5544, 0.0757, 0.8882], ["O", 0.517, 0.8902, 0.9029], ["Nb", 0.7376, 0.4574, 0.802], ["O", 0.1786, 0.8547, 0.963], ["O", 0.0109, 0.6581, 0.7004], ["Nb", 0.0583, 0.855, 0.8271], ["O", 0.4779, 0.1452, 0.8593], ["O", 0.3371, 0.6692, 0.9635], ["O", 0.0165, 0.5745, 0.7578], ["O", 0.8337, 0.4963, 0.9172], ["O", 0.5009, 0.9572, 0.9625], ["O", 0.7166, 0.9667, 0.8045], ["Ti", 0.8629, 0.8305, 0.9322], ["O", 0.7802, 0.2955, 0.8063], ["O", 0.6556, 0.474, 0.6991], ["Nb", 0.4968, 0.3536, 0.6738], ["O", 0.3462, 0.67, 0.6475], ["Nb", 0.5132, 0.8495, 0.6769], ["O", 0.9972, 0.1929, 0.82], ["Nb", 0.8678, 0.5253, 0.6775], ["O", 0.9912, 0.4849, 0.9646], ["O", 0.2048, 0.3878, 0.7783], ["O", 0.0189, 0.185, 0.6968], ["O", 0.837, 0.6492, 0.649], ["O", 0.1443, 0.304, 0.9641], ["O", 0.4288, 0.6164, 0.9123], ["Nb", 0.0162, 0.171, 0.9335], ["O", 0.8743, 0.8542, 0.833], ["O", 0.8306, 0.6768, 0.9637], ["Nb", 0.8032, 0.1443, 0.8225], ["O", 0.6583, 0.3568, 0.6472], ["Nb", 0.3203, 0.0558, 0.767], ["O", 0.3508, 0.1722, 0.6468], ["O", 0.3058, 0.702, 0.7648]]}, "definitions": "The barrier for holes is the channel's valence edge less the insulator's, and that for electrons is the insulator's conduction edge less the channel's. By our own rule, the glass's valence edge passes over one filled level for every 20 anions, which in oxides usually puts it 0.2 to 0.7 eV under the highest, and with nitrogen can put it further. Its conduction edge passes over up to as many empty levels that are spread over fewer than ten atoms.", "run_times": ["r²SCAN and HSE06 on the channel's crystal (8 atoms): 8 s on 16 vCPUs (Intel Xeon).", "melt, quench and vibrations of the glass with PET-MAD, 6 runs (102 atoms): 1,759 to 2,333 s each on 4 vCPUs (AMD EPYC).", "r²SCAN relaxation of the glass in the DFT code, 6 runs (102 atoms): 398 to 823 s each on 16 vCPUs (AMD EPYC).", "levels of the glass in the DFT code, once with HSE06 and twice with dielectric-dependent PBE0, 6 runs (102 atoms): 441 to 710 s each on 16 vCPUs (AMD EPYC).", "melt and quench of the insulator on the channel with PET-MAD, 10 runs (265 atoms): 672 to 1,537 s each on 16 vCPUs (AMD EPYC, Intel Xeon).", "r²SCAN relaxation of the stack in the DFT code, 10 runs (361 atoms): 306 to 765 s each on 16 vCPUs (Intel Xeon)."]}